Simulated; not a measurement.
{"formula": "Na2CeSb2S6", "space_group": "C2/m", "property": "point defect", "of": {"defect": "N on S's site", "site": ["S", "8j", 0.2408, 0.17, 0.7259]}, "method": {"name": "DD-RSH-CAM supercell at one k-point, with the atoms held where r²SCAN+rVV10 left them after a search in PBEsol, and corrected for its size", "program": "VASP 6.6.1, with our DFT code for the band gap and the permittivities, and pydefect 0.10.1 for the correction", "known_error": "Four deep acceptors' levels were 0.4 to 1.2 eV deeper than measured."}, "notes": ["Only the nearest neighbours are listed, so longer bonds may be left out.", "The remaining notes are on the crystal's structure and ground state.", "r²SCAN leaves the 4f electron of trivalent Ce at the Fermi level, which can make an insulator a metal. A partly filled 4f shell has several states in r²SCAN, and a calculation can end in one that is up to 0.1 eV per atom above the lowest.", "Without spin–orbit coupling, a narrow gap in r²SCAN+rVV10 of a compound of Sb, Te, Hg or Tl can be too wide as well as too narrow."], "caution": "Some of these results are doubtful; see the notes after them.", "values": {"host_band_gap_eV": 2.23}, "structure": {"cell": {"a": 6.912, "b": 11.99, "c": 6.978, "beta": 109.97}, "sites": [["Na", "4g", 0, 0.1684, 0], ["Ce", "2c", 0, 0, 0.5], ["Sb", "4h", 0, 0.3308, 0.5], ["S", "4i", 0.2452, 0, 0.2719], ["S", "8j", 0.2408, 0.17, 0.7259]], "relaxed_in": "r²SCAN+rVV10", "starting_structure": "a calculated one from the Alexandria database"}, "ground_state": {"method": "r²SCAN+rVV10", "program": "our DFT code", "energy_above_hull_meV_per_atom": 65, "magnetic_order": "none"}, "notes_on_the_results": {"notes": ["Charges from +1 to −1 were calculated, in a supercell of 55 atoms whose images lie 11.4 Å apart. There, at one mean-value k-point, away from Γ, VASP relaxed ten defect structures with PBEsol, and then, with r²SCAN+rVV10, the best at each charge that the defect held. A relaxation stops, often at its first step in the second functional, once it is predicted to gain under 4 meV more in the first or 8 meV in the second, and that gain is counted. One that runs out of steps may have up to 50 meV left. The size correction (after Kumagai and Oba) uses a static permittivity of 8 to 81 by axis. Of two sites it is on the one that is lowest at a charge of −1, by 0.01 eV in PBEsol. Its other charges were started only there, and on another site its levels may differ.", "VASP then ran DD-RSH-CAM on two of the defect's structures and on the perfect cell, with the atoms held. Those are the states that were stable in r²SCAN or might become so, and the hybrid hasn't tested any other charge. The valence-band top is the perfect cell's highest level, moved by r²SCAN's step from its k-point to the true top, and the gap of 2.2 eV is DD-RSH-CAM's by our DFT code. These values leave out spin–orbit coupling, which narrows the ground state's gap by 0.10 eV. DD-RSH-CAM's share of exact exchange falls from 100% at short range to 12% at long range, which is the inverse of the crystal's electronic permittivity, and is half way between at 0.4 Å. Where a band edge is made of f levels, DD-RSH-CAM's gap can be far too wide. In our tests of CeO₂ and ThO₂, whose f shells are empty, it is 5.0 and 7.3 eV, where HSE06 gives 3.6 and 6.1.", "As the Fermi level rises through the gap, the defect's charge seems to go from +1 to −1. (+1/−1) isn't settled: at a charge of 0, the search for a trapped hole found only one that has at most a quarter of its orbital on any one atom, and whose depth this method can't give. Such a carrier can still be a small polaron that one atom shares with its neighbours. By r²SCAN or r²SCAN+rVV10, with the self-interaction taken out, most that we examined had over two thirds of their orbital on seven atoms. Whatever that state's energy, the charges +1 and −1 cross 0.39 eV above the valence-band top and 1.84 eV below the conduction-band bottom, so the acceptor level is at least that deep. The charge of +1 may not be stable at all, since the state at a charge of 0 may lie lower.", "Counting from the valence-band top, the study from r²SCAN+rVV10's energies, in HSE06's gap of 1.5 eV, has (+1/−1) unsettled at 0.19 eV.", "At a charge of −1, it has 2 Sb at 2.15 Å and 1 Ce at 2.24 Å, where S had 2 Sb at 2.68 to 2.76 Å, 1 Ce at 2.76 Å and 2 Na at 2.88 to 2.93 Å (of which 2 Na are now 3.19 to 3.37 Å away), and lies 0.6 Å off the site. At a charge of +1, it has 2 Sb at 2.10 to 2.14 Å, 1 Ce at 2.30 Å and 1 Na at 3.06 Å, where S had 2 Sb at 2.68 to 2.76 Å, 1 Ce at 2.76 Å and 2 Na at 2.88 to 2.93 Å (of which 1 Na is now 3.71 Å away), and lies 0.7 Å off the site.", "Much of the conduction-band bottom lies on Ce, whose 4f levels r²SCAN+rVV10 misplaces, so the defect's levels are less sure than usual.", "The remaining notes are on the crystal's structure and ground state.", "Its Ce comes out tetravalent, with no moment, which is doubtful in a compound without N, O, F or Cl: in our tests Ce was trivalent in all 30 such compounds that had a gap and a measured structure, though most of their formulas ask for that. So the real crystal, if it exists, may have moments on Ce, and then a narrower gap or none, whatever the method's usual error."]}, "run_times": {"this_property": ["Our DFT code, r²SCAN DFPT permittivity and Born charges with their ground state (11 atoms, 160 k-points, 640-point k-mesh for the field's response in a reduced basis, 1,920-point k-mesh for the sum of the electric susceptibility): 9.3 min on 16 vCPUs (Intel Xeon).", "Our DFT code, RPA@r²SCAN dielectric matrix at one q-point with its ground state (11 atoms, 3 k-points, 1,134 empty bands, 150 eV screening cutoff): 35 s on 16 vCPUs (Intel Xeon).", "Our DFT code, DD-RSH-CAM single point (11 atoms, 4×4×4 k-mesh): 72 s on 16 vCPUs (AMD EPYC).", "Our DFT code, r²SCAN single point, 2 runs (11 atoms): 11 s (36 k-points) and 69 s (160 k-points) on 4 vCPUs (Intel Xeon).", "Our DFT code, r²SCAN single point with band energies (11 atoms, 100 k-points, bands at 150 k-points): 18 s on 16 vCPUs (Intel Xeon).", "Our DFT code, r²SCAN single point with band energies, 2 runs (11 atoms): 17 s (80 k-points, bands at 4 k-points) and 19 s (100 k-points, bands at 20 k-points) on 4 vCPUs (Intel Xeon).", "Our DFT code, HSE06 single point (11 atoms, 4×4×4 k-mesh): 2.4 min on 16 vCPUs (Intel Xeon).", "Our DFT code, r²SCAN DFPT Γ-point phonons, permittivity and Born charges with their ground state (11 atoms, 160 k-points, 640-point k-mesh for the field's response in a reduced basis, 1,920-point k-mesh for the sum of the electric susceptibility): 36 min on 16 vCPUs (Intel Xeon).", "pydefect, finite-size charge corrections, 20 runs: 2 to 5 s each on 4 vCPUs, summing to 58 s.", "Its runs, timed or not, include those on the perfect crystal, and the semilocal search for the defect's structures."]}}